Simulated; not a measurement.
{"step": "C2H6* → 2 CH3*", "face": "PtSi(011)", "about": "Part of a network of reactions for the thermal atomic layer deposition of PtSi on itself. The slab was cut from the crystal at rev-vdW-DF2's lattice (a = 5.657, b = 3.626, c = 5.967 Å), and is 8.2 Å thick, with its lowest 50% of atoms held and Si outermost. In rev-vdW-DF2 it had the lowest surface energy of 37 endings of 9 low-index faces that aren't polar, each in its smallest cell, at chemical potentials midway between those of the film's equilibria with its two neighbouring solids. In rev-vdW-DF2's tests of this slab with Cl, CO and an adatom, a finer k-mesh than the energies' moved an energy of adsorption by up to 0.02 eV (1.4%), and more held layers by 0.11 eV (9.7%), where the percentages are of those energies' mean size.", "method": "Plane-wave PAW DFT in our DFT code. rev-vdW-DF2 made the structures and vibrations, from starts that learned potentials proposed, and r²SCAN+rVV10, optB88-vdW and RPBE are single points on those structures. optB88-vdW is close kin to rev-vdW-DF2, so their agreement shows little, and RPBE has no dispersion, so it binds large fragments too weakly. A star marks what is adsorbed. Each fragment is alone in its cell on a clean face, where a film that grows is crowded and rough. Energies are electronic, with no zero-point energy unless they say so. The slab is Pt48Si48, with its lowest 48 atoms held, in a cell of 1.58 nm² by 25 Å, with a dipole correction. Its k-mesh is 2×2 shifted for structures and 2×2 shifted for energies, which are extrapolated from a Gaussian smearing of 0.2 eV. Each energy had a search for lower electronic states. rev-vdW-DF2's also tested for a magnet, and the other methods have spin only where it found one. Wavenumbers are with the slab held still, so by the reduced mass the stretch of a bond to one of its atoms is too low, by up to about half where that atom is much the lighter. Reactants and products are each at their lowest found, and apart, from runs that aren't among those timed here. Free molecules and solids were relaxed in rev-vdW-DF2 too, in cells and meshes of their own, and each method has one cutoff for them and the slab. Atoms count as bonded within 1.22 times the sum of their covalent radii plus 0.1 Å, and hollows of different stacking aren't told apart.", "search": "The learned potential PET-MAD began 18 scans and 40 guesses with the bonds half made, and refined the lowest, which it also tried at 24 other places. Another learned potential climbed from 32 copies of the lowest tops. DFT tried 3 of the lowest paths, and a lower one may exist. Moves between sites and conformers are taken to be faster than the step. One calculator jumped between all these structures, which is the likely cause of any warning on its trajectory's energy.", "known_errors": ["Against 15 barriers of small molecules on Ru, Rh, Ir and NiAl, derived from measurements (three are those of functionals that match molecular beams, one of them RPBE), the mean absolute error was 0.41 eV (46% of the mean size) in rev-vdW-DF2, 0.50 (55%) in r²SCAN+rVV10, 0.35 (39%) in optB88-vdW and 0.16 (18%) in RPBE. On average rev-vdW-DF2 put the 7 from the gas 0.56 eV (77%) too low, the 5 splittings on the surface 0.29 eV (31%) too low and the 3 recombinations 0.28 eV (22%) too high. In rev-vdW-DF2, 29 differences between them of over 0.2 eV (0.87 on average) were 58% off, and 86% had the right sign. So rev-vdW-DF2 missed our pass mark (0.2 eV and 25%, with differences under 50% off and 85% right in sign). RPBE met it. Trends between faces are barely tested. No measured case had a halogen, a precursor or a large ligand, or was on Mo or a silicide.", "A random 162 steps were searched again on PET-MAD alone, about three times as hard and from another seed. In rev-vdW-DF2 its top was over 0.1 eV lower (about 14% of a typical barrier) in 24, and that much higher in 11. Only 10 of the lower ones were converged saddles that lead to the products, and those were at most 0.5 eV lower.", "As a test of the program alone, VASP made r²SCAN+rVV10 single points on the same structures for 1099 steps of smaller fragments without spin. Its barriers differed from our DFT code's by a mean 0.004 eV (0.6% of their mean size), and by at most 0.03."], "outcome": "The top is a saddle that was converged on DFT's forces, with a negative curvature along its mode. DFT relaxations from its two sides gave the structures before and after it. Those could stop at 0.05 eV/Å, so either may be a shelf and no true minimum.", "top_above_the_reactants_eV": {"rev-vdW-DF2": 1.92, "r²SCAN+rVV10": 1.79, "optB88-vdW": 1.96, "RPBE": 1.88, "range": "0.17 eV, 9% of their mean size (0.17 eV without RPBE)"}, "top_above_the_free_molecule_eV": {"rev-vdW-DF2": 1.69, "r²SCAN+rVV10": 1.53, "optB88-vdW": 1.65, "RPBE": 2.01, "range": "0.48 eV, 28% of their mean size (0.16 eV without RPBE)", "signs": "agree"}, "reaction_energy_eV": {"rev-vdW-DF2": -1.61, "r²SCAN+rVV10": -2.0, "optB88-vdW": -1.57, "RPBE": -1.52, "range": "0.48 eV, 29% of their mean size (0.43 eV without RPBE)", "signs": "agree"}, "rates": {"about": "By transition-state theory, at kT/h over the highest in free energy of the top and the two sides, with no tunnelling, diffusion or count of equivalent paths. Where two fragments meet, a constant is per site, and is to be multiplied by both coverages. The adsorbate's atoms vibrate harmonically on a rigid slab, with imaginary modes and those under 50 cm⁻¹ raised to that, which understates the entropy of what is loosely bound.", "°C": [200, 300, 400], "forward": {"rev-vdW-DF2_zero_point_change_to_the_top_eV": -0.12, "rev-vdW-DF2_prefactor_over_the_top_at_300_°C_per_s": "1.2e+12", "log10_rate_constant_per_s": {"rev-vdW-DF2": [-7.2, -3.8, -1.3], "r²SCAN+rVV10": [-5.8, -2.6, -0.4], "optB88-vdW": [-7.6, -4.1, -1.6], "RPBE": [-6.7, -3.4, -1.0], "range": [1.8, 1.5, 1.2], "range_without_RPBE": [1.8, 1.5, 1.2]}}, "backward": {"rev-vdW-DF2_zero_point_change_to_the_top_eV": -0.05, "rev-vdW-DF2_prefactor_over_the_top_at_300_°C_per_s": "3.9e+13", "log10_rate_constant_per_s": {"rev-vdW-DF2": [-23.6, -17.1, -12.4], "r²SCAN+rVV10": [-26.4, -19.3, -14.4], "optB88-vdW": [-23.5, -17.0, -12.4], "RPBE": [-22.2, -15.9, -11.4], "range": [4.2, 3.4, 3.0], "range_without_RPBE": [2.9, 2.3, 2.0]}}, "from_the_gas": {"about": "Of an ideal gas that is trapped at every collision, and then either leaves or takes this step, on 15 sites a nm².", "collisions_per_site_and_s_at_10_Pa": [15000.0, 13000.0, 12000.0], "log10_chance_per_collision": {"rev-vdW-DF2": [-18.9, -15.7, -13.4], "r²SCAN+rVV10": [-17.3, -14.4, -12.3], "optB88-vdW": [-18.6, -15.4, -13.2], "RPBE": [-22.4, -18.6, -15.9], "range": [5.1, 4.2, 3.6], "range_without_RPBE": [1.6, 1.3, 1.1]}}}, "in_rev-vdW-DF2": {"apart": {"C2H6*": "no bond to the slab", "CH3*": "C to 1 Si"}, "along_the_path": {"before": {"eV_against_the_top_on_the_structures_mesh": -1.83, "parting_C1–C5_Å": 1.52, "bonded": "no bond to the slab"}, "top": {"eV_against_the_top_on_the_structures_mesh": 0.0, "parting_C1–C5_Å": 2.19, "bonded": "C to 1 Si"}, "after": {"eV_against_the_top_on_the_structures_mesh": -0.55, "parting_C1–C5_Å": 3.73, "bonded": "C to 1 Si"}}, "at_the_top": {"bonds_to_the_slab_Å": {"C5–Si(s)": [2.05]}, "own_bonds_Å": {"C1–H2": 1.09, "C1–H3": 1.09, "C1–H4": 1.09, "C5–H6": 1.09, "C5–H7": 1.09, "C5–H8": 1.09}, "bader_charge_e": -0.19, "bader_charges_e": {"C1": -0.04, "H2": 0.05, "H3": 0.05, "H4": 0.05, "C5": -0.51, "H6": 0.07, "H7": 0.07, "H8": 0.08}, "work_function_eV": {"clean": 5.07, "with_it": 4.45}, "moment_of_the_cell_μB": 0.47, "largest_move_of_a_slab_atom_Å": 0.08, "wavenumbers_cm-1": "740i 43 58 82 175 195 203 225 618 623 881 939 942 964 1335 1337 1384 1385 2951 3017 3115 3120 3179 3179", "structure_Å": "C1 0.00 0.00 4.04; H2 -0.82 0.57 4.48; H3 -0.05 -1.08 4.12; H4 0.99 0.45 4.07; C5 -0.47 0.24 1.91; H6 -1.40 -0.26 2.21; H7 -0.35 1.30 2.16; H8 0.43 -0.37 1.81; Si(s) -0.86 0.47 -0.08"}}, "notes": ["In RPBE the reactant lies above the free molecule at this structure, so that method's rates here mean little.", "No barrier was sought between the gas and its adsorbed state."], "run_times": ["a search for a fragment's poses with the learned potential PET-MAD (104 atoms): 198 s on 16 vCPUs (AMD EPYC).", "a search for a step's saddles with the learned potential PET-MAD (104 atoms): 1,270 s on 16 vCPUs (Intel Xeon).", "rev-vdW-DF2 search for a saddle and its ends in our DFT code, with the learned potential PET-MAD choosing the steps, 3 runs (104 atoms): 963 to 2,832 s each on 16 vCPUs (AMD EPYC, Intel Xeon).", "rev-vdW-DF2 relaxation of a slab in our DFT code (96 atoms): 43 s on 16 vCPUs (AMD EPYC).", "rev-vdW-DF2 single point on a slab in our DFT code, with a search for lower electronic states, 4 runs (96 to 104 atoms): 25 to 458 s each on 16 vCPUs (AMD EPYC, Intel Xeon).", "r²SCAN+rVV10 single point on a slab in our DFT code, with a search for lower electronic states, 3 runs (96 to 104 atoms): 137 to 329 s each on 16 vCPUs (AMD EPYC).", "optB88-vdW single point on a slab in our DFT code, with a search for lower electronic states, 3 runs (96 to 104 atoms): 42 to 278 s each on 16 vCPUs (AMD EPYC).", "RPBE single point on a slab in our DFT code, with a search for lower electronic states, 3 runs (96 to 104 atoms): 25 to 241 s each on 16 vCPUs (AMD EPYC).", "searches for saddles and their ends with a learned potential, and not DFT (104 atoms): 29 s on one shared H100.", "rev-vdW-DF2 force constants of an adsorbate by finite differences in our DFT code, 4 runs (104 atoms): 799 to 1,590 s each on 16 vCPUs (AMD EPYC, Intel Xeon)."]}